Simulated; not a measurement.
{"formula": "C20H6F8N6O6", "space_group": "P-1", "property": "band gap under pressure", "method": {"name": "r²SCAN+rVV10, from cells of slightly less and more volume with the shape and atoms relaxed, at 0 K", "program": "dft", "known_error": "In our tests of r²SCAN on nine mostly stiff crystals without moments, the gap's dE/d ln V was on average 1.0 eV from the measured one and its dE/dP 7 meV per GPa, though a soft crystal's error per GPa can be many times that."}, "notes": ["Its molecules, chains or layers are only weakly bound to one another, so the modulus, and any slope per GPa, is rough.", "The remaining notes are on the crystal's structure and ground state.", "In a crystal of molecules, the gap in r²SCAN+rVV10 was typically 35 to 45% narrower than by G₀W₀ in our tests."], "structure": {"cell": {"a": 7.022, "b": 8.297, "c": 9.289, "alpha": 89.7, "beta": 103.02, "gamma": 112.37}, "sites": [["C", "2i", 0.0297, 0.1472, 0.2878], ["C", "2i", 0.0217, 0.1994, 0.852], ["C", "2i", 0.0795, 0.2672, 0.4068], ["C", "2i", 0.175, 0.0788, 0.2669], ["C", "2i", 0.2212, 0.4638, 0.9647], ["C", "2i", 0.2366, 0.3953, 0.7388], ["C", "2i", 0.2743, 0.3176, 0.5091], ["C", "2i", 0.3706, 0.1315, 0.3673], ["C", "2i", 0.4195, 0.2496, 0.4884], ["C", "2i", 0.4206, 0.7508, 0.076], ["H", "2i", 0.3344, 0.8145, 1.0008], ["H", "2i", 0.4683, 0.8121, 0.1882], ["H", "2i", 0.4434, 0.2457, 0.9634], ["O", "2i", 0.1278, 0.9621, 0.1465], ["O", "2i", 0.2802, 0.5726, 0.0838], ["O", "2i", 0.3312, 0.4423, 0.6253], ["N", "2i", 0.08, 0.3032, 0.9742], ["N", "2i", 0.0921, 0.2348, 0.7296], ["N", "2i", 0.3055, 0.5185, 0.8493], ["F", "2i", 0.06, 0.6677, 0.5745], ["F", "2i", 0.1619, 0.9092, 0.8043], ["F", "2i", 0.3914, 0.7006, 0.4162], ["F", "2i", 0.5115, 0.0668, 0.3496]], "relaxed_in": "r²SCAN+rVV10", "starting_structure": "a measured one from the Crystallography Open Database"}, "values": {"gap_slope_with_pressure_meV_per_GPa": -133, "gap_slope_with_log_volume_eV": 1.67, "least_direct_gap_slope_with_log_volume_eV": 1.67, "hydrostatic_bulk_modulus_GPa": 12.5}, "ground_state": {"method": "r²SCAN+rVV10", "program": "dft", "energy_above_hull_meV_per_atom": 334, "band_gap_eV": 4.28, "magnetic_order": "none"}, "notes_on_the_results": {"notes": ["With 2% less and more volume (steps of 0.02 in ln V), and the shape and atoms relaxed, the pressure changes by +0.27 and −0.23 GPa, which is a bulk modulus of 12.5 GPa. Each 1% of volume changes a by 0.30%, b by 0.58% and c by 0.14%, and the angles too.", "The r²SCAN+rVV10 gap changes by −34 meV when squeezed and by +33 meV when stretched, so dE/d ln V is 1.67 eV and dE/dP is −133.1 meV per GPa.", "The gap stays direct, so the least direct gap has nearly the same slope.", "The remaining notes are on the crystal's structure and ground state.", "Its volume ends 6% smaller than in the measured structure from which it began. The calculation leaves out thermal and zero-point expansion."]}, "run_times": {"this_property": ["r²SCAN+rVV10 relaxation in a fixed cell, 11 runs (46 atoms, 90 k-points): from 30 s (2 steps) to 2.7 min (7 steps) on 16 vCPUs, summing to 15 min.", "r²SCAN+rVV10 single point with band energies, 3 runs (46 atoms, 24 k-points): from 19 s (bands at 49 k-points) to 28 s (bands at 53 k-points) on 16 vCPUs (Intel Xeon), summing to 69 s.", "Together these used 4.3 vCPU-hours."]}}